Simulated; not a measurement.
{"formula": "Sr2MnAsO6", "space_group": "I4/m", "property": "electric field gradients and quadrupole couplings", "method": {"name": "r²SCAN+U (U = 1.7 eV on Mn)", "program": "dft", "known_error": "In our tests on 74 crystals, none a known magnet or with a U, 83 quadrupole couplings lay typically 10% from the measured ones, but small ones can be far off, and in four salts with nearly degenerate d orbitals Fe's Mössbauer splittings were mostly 1.6 to 3 times too large."}, "notes": ["The gradients are for atoms at rest. Vzz is the tensor's principal value of largest size. A coupling is the size of eQVzz/h, for the isotope's tabulated quadrupole moment Q (Stone, IAEA, INDC(NDS)-0833, 2021). A site's number counts its element's sites in the structure's order.", "The gradients are those of the magnetic state, whose order, uneven filling of the orbitals or slight distortion can give a site a gradient or an asymmetry that the structure's symmetry forbids. Where it makes a site's atoms differ, the largest is given. An NQR line leaves out the hyperfine field of that order, which would split it.", "The remaining notes are on the crystal's structure and ground state.", "In our tests on oxides, the gap in r²SCAN with a U missed measured ones by 0.5 eV on average, and was about as often too wide as too narrow.", "r²SCAN+U can choose the wrong magnetic order, or give one to a crystal that really has none."], "caution": "The crystal's structure or ground state is in some doubt; see the notes after the results.", "structure": {"cell": {"a": 5.341, "c": 8.052}, "sites": [["Sr", "4d", 0, 0.5, 0.25], ["Mn", "2a", 0, 0, 0], ["As", "2b", 0, 0, 0.5], ["O", "4e", 0, 0, 0.2766], ["O", "8h", 0.2251, 0.2824, 0]], "relaxed_in": "r²SCAN+U (U = 1.7 eV on Mn)", "starting_structure": "a calculated one from the Alexandria database"}, "values": {"sites": {"Sr": {"Vzz_1e21_V_per_m2": -1.52, "asymmetry": 0.0, "isotope": "87Sr", "quadrupole_coupling_size_MHz": 11.2, "highest_NQR_line_MHz": 1.87}, "Mn": {"Vzz_1e21_V_per_m2": -1.97, "asymmetry": 0.0, "isotope": "55Mn", "quadrupole_coupling_size_MHz": 15.7, "highest_NQR_line_MHz": 4.71}, "As": {"Vzz_1e21_V_per_m2": -9.8, "asymmetry": 0.0, "Vzz_axis": "along c (towards a neighbouring O)", "isotope": "75As", "quadrupole_coupling_size_MHz": 73.7, "highest_NQR_line_MHz": 36.8}, "O1": {"Vzz_1e21_V_per_m2": 13.4, "asymmetry": 0.0, "isotope": "17O", "quadrupole_coupling_size_MHz": 8.32, "highest_NQR_line_MHz": 2.5}, "O2": {"Vzz_1e21_V_per_m2": 13.0, "asymmetry": 0.04, "isotope": "17O", "quadrupole_coupling_size_MHz": 8.05, "highest_NQR_line_MHz": 2.42}}}, "ground_state": {"method": "r²SCAN+U", "program": "dft", "energy_above_hull_meV_per_atom": 99, "magnetic_order": "ferromagnetic"}, "notes_on_the_results": {"notes": ["By Löwdin's projections, As's p orbital along the axis of Vzz holds 0.67 electrons, and the two across it 0.66 each on average. These counts move charge from anions to cations, so they compare only between sites with like neighbours, and to about 0.03 electron. In our tests an imbalance of under 0.2 electron followed the gradient poorly.", "The remaining notes are on the crystal's structure and ground state.", "The gap depends on the magnetic order: on the k-points of the final runs in r²SCAN+U, an order with opposed spins at +11.3 meV per Mn has a gap about 0.5 eV wider than the given order's.", "The electrons with a U may settle in several states, and this is the lowest that a search found in this cell."]}, "run_times": {"this_property": ["r²SCAN+U single point with electric field gradients (10 atoms, 8×8×8 k-mesh, spin-polarised): 14 s on 16 vCPUs (AMD EPYC).", "r²SCAN+U single point (10 atoms, 8×8×8 k-mesh, spin-polarised): 17 s on 16 vCPUs (AMD EPYC).", "Together these used 8.3 vCPU-minutes."]}}